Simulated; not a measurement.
{"formula": "ScNiRuZn", "space_group": "Pmmm", "property": "Bader charges", "method": {"name": "r²SCAN, with Bader's analysis of the density", "program": "our DFT code", "known_error": "In our tests on over 100 crystals, our DFT code's and VASP's mean charges of an element differed by 0.01 e in the median, and by about 0.3 e at most, in perchlorates, where our DFT code's match a calculation with all the electrons."}, "notes": ["A Bader charge is not an oxidation state: in a salt it's usually smaller, and in an alloy it also counts how the atoms share the space.", "Our own script averages the atoms' charges, and gives any maximum of the density on a bond between two like atoms of a non-metal or metalloid to those atoms.", "Electrons between the atoms, as in an electride, count as an atom's unless the density has a maximum there."], "values": {"mean_charges_e": {"Sc": 1.49, "Ni": -0.57, "Ru": -0.94, "Zn": 0.03}, "mean_basin_volumes_Å3": {"Sc": 9.5, "Ni": 14.7, "Ru": 18.9, "Zn": 12.9}}, "structure": {"cell": {"a": 3.278, "b": 4.116, "c": 4.15}, "sites": [["Sc", "1a", 0, 0, 0], ["Ni", "1d", 0.5, 0, 0.5], ["Ru", "1f", 0.5, 0.5, 0], ["Zn", "1g", 0, 0.5, 0.5]], "relaxed_in": "r²SCAN", "starting_structure": "a calculated one from the Alexandria database"}, "ground_state": {"method": "r²SCAN", "program": "our DFT code", "energy_above_hull_meV_per_atom": 36, "magnetic_order": "none"}, "run_times": {"this_property": ["Our DFT code, r²SCAN single point with Bader charges (4 atoms, 3,520 k-points): 46 s on 4 vCPUs (AMD EPYC)."]}}